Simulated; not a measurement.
{"formula": "CaSiO3", "space_group": "C2/c", "property": "lattice thermal conductivity", "of": {"temperature_K": 600}, "method": {"name": "the phonons' Boltzmann equation with three-phonon, four-phonon and isotope scattering, and wave-like tunnelling between branches, on forces from r²SCAN", "program": "The DFT code, phono3py 4.13 and FourPhonon 1.3, with our own scripts for the force constants", "known_error": "In our tests near 300 K, some in PBEsol, crystals that were too anharmonic for this method or had imaginary modes came out at 0.3 to 4 times the measured value."}, "notes": ["An element's sites are numbered in the order in which the structure lists them.", "Wavevectors q are in the reciprocal axes of the conventional cell.", "The remaining notes are on the crystal's structure and ground state.", "A real form can lie above another if it is made at high pressure or temperature. DFT can also misrank two forms, as r²SCAN puts rutile above anatase, and hcp Co above bcc.", "The gap in r²SCAN is typically 20 to 30% too narrow, by our tests."], "caution": "Some of these results are doubtful; see the notes after them.", "values": {"conductivity_W_per_m_K": null}, "structure": {"cell": {"a": 6.826, "b": 11.846, "c": 19.59, "beta": 90.65}, "sites": [["Ca", "4a", 0, 0, 0], ["Ca", "4e", 0, 0.0045, 0.25], ["Ca", "4e", 0, 0.3288, 0.25], ["Ca", "4e", 0, 0.6578, 0.25], ["Ca", "8f", 0.0111, 0.3355, 0.5004], ["Si", "8f", 0.0933, 0.1703, 0.6279], ["Si", "8f", 0.2016, 0.2027, 0.1222], ["Si", "8f", 0.2066, 0.4615, 0.1249], ["O", "8f", 0.0517, 0.0574, 0.8739], ["O", "8f", 0.0561, 0.2815, 0.8748], ["O", "8f", 0.1096, 0.3327, 0.1237], ["O", "8f", 0.1452, 0.1491, 0.1936], ["O", "8f", 0.1523, 0.1546, 0.0479], ["O", "8f", 0.1547, 0.4876, 0.6974], ["O", "8f", 0.1581, 0.4849, 0.5524], ["O", "8f", 0.1911, 0.1721, 0.7022], ["O", "8f", 0.2009, 0.1703, 0.5565]], "relaxed_in": "r²SCAN", "starting_structure": "a measured one from the Crystallography Open Database"}, "ground_state": {"method": "r²SCAN", "program": "dft", "energy_above_hull_meV_per_atom": 17, "magnetic_order": "none"}, "notes_on_the_results": {"notes": ["The conductivity isn't settled, since at 600 K the calculated widths of its phonons are on average 16.9% of their frequencies, counting none as over 100%, and we trust this perturbation theory only up to 8%. Without four-phonon scattering, whose calculated rates are unsure once they are so high, the mean width would be 10.6%. The fitted force constants give no imaginary phonon.", "The solution itself came to 1.20 W/(m K), as a mean over directions. That and the figures below may be far off, and count as no values. In our tests, crystals that were too anharmonic mostly came out at 0.4 to 0.9 times their measured conductivities, but CuI at 4 times. The force constants were fitted to the forces in 70 randomly displaced supercells, with Born charges found by perturbation theory with r²SCAN.", "By direction, the solution came to 1.12 W/(m K) along a, 1.12 along b and 1.35 along c.", "The heat capacity is 2.76 MJ/(m³ K). In displacements as large as classical thermal motion's, the cubic forces are 19% of the harmonic ones. The strongest bonds set that figure, which says little of a loosely held atom. Over all the modes, most of which carry little heat, the phonons' widths are on average 16.9% of their frequencies, and would be 10.6% without four-phonon scattering. Four-phonon collisions make 23% of the scattering of those that carry the heat.", "Half of the heat is carried by phonons below 54 cm⁻¹, and nine tenths below 540, in a spectrum that reaches 1169 and whose widest gap runs from 736 to 914. Half is carried by free paths of over 4.0 nm, in modes that hold 0.27% of the heat capacity. Half is carried by phonons that are faster than 3.7 km/s, and half by those that live longer than 1.0 ps. These medians follow whichever modes still carry the heat, so more scattering can raise them.", "By frequency, in steps of 200 cm⁻¹ from zero, the shares of the heat are 71, 13, 7, 1, 2 and 6%. By branch, counted from the lowest at each wavevector, the first 6 carry 24, 17, 18, 2, 2 and 0%, and the other 174 together 37%.", "These are the 8 modes with the largest shares of the heat on this mesh of 90 wavevectors, each with its number of equivalent wavevectors, its frequency, speed and lifetime, and their joint share: branch 3 at q = (0, 0, 1/3), ×2, 43 cm⁻¹, 7.5 km/s, 4.9 ps, 10.0%; branch 1 at q = (0, 1/3, 1/3), ×4, 41 cm⁻¹, 3.9 km/s, 3.4 ps, 6.0%; branch 2 at q = (0, 0, 1/3), ×2, 28 cm⁻¹, 4.9 km/s, 6.2 ps, 5.3%; branch 1 at q = (0, 0, 1/3), ×2, 28 cm⁻¹, 4.8 km/s, 5.4 ps, 4.4%; branch 1 at q = (1/5, 0, 0), ×2, 36 cm⁻¹, 3.6 km/s, 3.8 ps, 3.6%; branch 1 at q = (0, 1/3, 0), ×2, 35 cm⁻¹, 3.5 km/s, 3.2 ps, 2.8%; branch 1 at q = (1/5, 0, 1/3), ×2, 42 cm⁻¹, 3.8 km/s, 2.9 ps, 2.5%; branch 3 at q = (0, 1/3, 0), ×2, 61 cm⁻¹, 5.8 km/s, 1.0 ps, 2.4%. The modes nearest Γ also stand for the longer waves that the mesh misses, so their shares, and those of the lowest frequencies, depend on the mesh. The four-phonon rates are sampled at random, so the lifetime and share of a mode that is scattered mostly that way can be far off.", "It would be 11% higher without four-phonon scattering, the same with one isotope of each element, and the same by relaxation times, which treat every collision as resisting the flow. Tunnelling between modes gives 70% of it, or 0.84 W/(m K), which is left out of the shares of the heat above. Our own correction for the longest sound waves, which phono3py's mesh samples poorly, gives 5% of the conductivity. In grains of 100 nm, whose walls scatter every phonon, it is 1.16 W/(m K), or 97% as much. That includes 0.84 W/(m K) of tunnelling, which was calculated again with the walls' scattering added to the modes' widths. Of the heat in those grains, tunnelling aside, half is carried below 60 cm⁻¹ and nine tenths below 570, and the lowest three branches carry 56%. With tunnelling, the conductivity within such a grain is 1.11 W/(m K) along a, 1.10 along b and 1.29 along c. Tunnelling isn't calculated again for the mean values without four-phonon scattering and with one isotope of each element, but is held at 0.84 W/(m K).", "By the fitted force constants, the lowest optical mode at Γ is 72 cm⁻¹, with 51% of its kinetic energy on Ca (34% on Ca1), 37% on O and 12% on Si; and the lowest mode of the waves that double the cell, at q = (0, 0, 1/2), is 41 cm⁻¹, moving the atoms mostly along b, with 41% of its kinetic energy on O, 36% on Ca (12% on Ca5) and 23% on Si. A mode can be low because its atoms are heavy, so these shares needn't show which atom is held most loosely.", "At 600 K its phonons are strongly damped. Heat then also shifts their frequencies, which is left out, and can change the value by a third or more.", "A separate calculation of its harmonic spectrum, by frozen waves, found no imaginary mode at its own wavevectors.", "The remaining notes are on the crystal's structure and ground state.", "The crystal lies 17 meV per atom above another structure of this formula, a measured one (COD 9005777) in space group P-1."]}, "run_times": {"this_property": ["Drawing of randomly displaced supercells: 10 s on 4 vCPUs (AMD EPYC).", "r²SCAN single point, 74 runs: from 9 s (180 atoms, 1 k-point) to 67 s (300 atoms, 2 k-points) on 16 vCPUs, summing to 37 min.", "r²SCAN DFPT permittivity and Born charges with their ground state (60 atoms, 12 k-points, further k-points of its own for the field's response): 55 s on 16 vCPUs (AMD EPYC).", "phono3py and FourPhonon, phonon Boltzmann transport with three-phonon scattering and randomly sampled four-phonon processes, after a fit of force constants to given forces (60 atoms, 90 three-phonon q-points): 26 min on 32 vCPUs (AMD EPYC).", "Together these used 24 vCPU-hours."]}}